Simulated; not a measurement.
{"formula": "Li4Co3OF11", "space_group": "P1", "property": "effective masses", "method": {"name": "r²SCAN+U without spin–orbit coupling or phonons, as the bare bands' conductivity masses, averaged over each edge's carriers at 300 K", "program": "The DFT code and BoltzTraP2 26.3.1"}, "notes": ["A carrier's mass is the harmonic mean over directions.", "The distance to the next band is the least at one k-point, among the states within 0.1 eV of the edge.", "A density-of-states mass is that of one band with both spins which would hold as many carriers.", "The moments are held in their order, which a real crystal may have lost at 300 K. Another order, even of nearly the same energy, can halve or double a heavy mass.", "Values are capped at 50 mₑ. A heavier mass is only rough, and the interpolation's noise can make it far too light.", "These masses can depend strongly on the U, and with the same U two codes differed by a quarter in one of our tests. Real carriers in such a crystal may hop as small polarons, which are left out.", "Coordinates of k are in the reciprocal axes of the conventional cell.", "The remaining notes are on the crystal's structure and ground state.", "In our tests on five chlorides and bromides, the gap in r²SCAN with a U was up to 1.5 eV too narrow. We have tested no fluoride, whose gap may be several eV too narrow.", "r²SCAN+U can choose the wrong magnetic order, or give one to a crystal that really has none."], "caution": "Some of these results are doubtful; see the notes after them.", "structure": {"cell": {"a": 5.585, "b": 5.829, "c": 6.222, "alpha": 99.89, "beta": 100.79, "gamma": 96.98}, "sites": [["Li", "1a", 0, 0, 0], ["Li", "1a", 0.1911, 0.2604, 0.5943], ["Li", "1a", 0.4741, 0.8108, 0.7776], ["Li", "1a", 0.7163, 0.2957, 0.8249], ["Co", "1a", 0.2835, 0.5203, 0.1035], ["Co", "1a", 0.566, 0.0396, 0.3096], ["Co", "1a", 0.8685, 0.6689, 0.4604], ["O", "1a", 0.5608, 0.7133, 0.3127], ["F", "1a", 0.0551, 0.2703, 0.8576], ["F", "1a", 0.1813, 0.6098, 0.5802], ["F", "1a", 0.272, 0.8374, 0.0252], ["F", "1a", 0.3021, 0.2453, 0.2494], ["F", "1a", 0.4574, 0.0644, 0.6012], ["F", "1a", 0.4859, 0.4808, 0.8968], ["F", "1a", 0.6883, 0.0845, 0.0483], ["F", "1a", 0.7433, 0.3468, 0.4766], ["F", "1a", 0.8067, 0.7714, 0.7498], ["F", "1a", 0.9471, 0.9925, 0.422], ["F", "1a", 0.977, 0.5585, 0.1742]], "relaxed_in": "r²SCAN+U (U = 2.3 eV on Co)", "starting_structure": "a calculated one from the Alexandria database"}, "values": {"electron_mass_mₑ": 36, "electron_masses_by_direction_mₑ": {"at 14° from the normal to the ac plane": 16, "at 11° from c": "over 50", "at 7° from the normal to the bc plane": "over 50"}, "electron_density_of_states_mass_mₑ": 12, "effective_density_of_conduction_states_at_300_K_per_cm3": 1.1e+21, "conduction_bottom_at": "zone-boundary point k = (0, 0.5, −0.5)", "distance_to_the_next_conduction_band_of_its_spin_eV": 0.25, "distance_to_the_conduction_bottom_of_the_other_spin_eV": 0.59, "hole_mass_mₑ": 19, "hole_masses_by_direction_mₑ": {"at 14° from [101]": 12, "at 9° from [110]": 26, "at 18° from [1−1−1]": 30}, "hole_density_of_states_mass_mₑ": 11, "effective_density_of_valence_states_at_300_K_per_cm3": 9e+20, "valence_top_at": "near k = (0.3, 0, −0.32)", "distance_to_the_next_valence_band_of_its_spin_eV": 0.16, "distance_to_the_valence_top_of_the_other_spin_eV": 0.08}, "ground_state": {"method": "r²SCAN+U", "program": "dft", "energy_above_hull_meV_per_atom": 78, "magnetic_order": "ferrimagnetic", "kind_of_order_is_decided_in_this_method": false}, "notes_on_the_results": {"notes": ["Electrons, whose edge lies at the zone-boundary point k = (0, 0.5, −0.5): 16.2 mₑ at 14° from the normal to the ac plane, 61 at 11° from c and 190 at 7° from the normal to the bc plane, with a harmonic mean of 36.1. Their density-of-states mass, that of one band with both spins which would hold as many carriers as all their valleys do, is 12.2 mₑ. At the edge's own wavevector, the next band of its spin lies 0.32 eV higher. Among the states within 0.1 eV of the edge, that vertical distance falls to about 0.25 eV. The other spin's edge lies about 0.59 eV higher.", "HSE06 puts the conduction bottom near k = (0.23, 0.5, −0.43), so the electrons' masses may differ from these.", "HSE06 puts the valence top near k = (0.23, 0.5, −0.43), so the holes' masses may differ from these.", "The gap of these bands, 1.94 eV, is well under HSE06's, 3.35, but HSE06 can overstate the gaps of such compounds, so either may be the nearer.", "The remaining notes are on the crystal's structure and ground state.", "The magnetic order is undecided, since the lowest states are too close to rank with confidence."], "on_the_method": {"known_error": "We have no test on magnets or on bands as narrow as its electrons' and holes', whose masses depend strongly on the functional and the U, and whose real carriers often hop as small polarons."}}, "run_times": {"this_property": ["r²SCAN+U single point with band energies, 5 runs (19 atoms, 240 k-points, spin-polarised): from 35 s (bands at 141 k-points) to 64 s (bands at 320 k-points) on 16 vCPUs, summing to 3.9 min.", "BoltzTraP2, band interpolation and Boltzmann transport (19 atoms, 8 bands, 347 irreducible k-points): 6 s on 4 vCPUs (AMD EPYC).", "Together these used 63 vCPU-minutes."]}}